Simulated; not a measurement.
{"formula": "C15H9NO2", "space_group": "P-1", "property": "orbital make-up of the electronic states", "method": {"name": "r²SCAN+rVV10, with Löwdin's projections of the states", "program": "our DFT code", "known_error": "In our tests on 61 crystals, our DFT code and VASP agreed within 0.05 eV on a centre and 1 point on a share nine times in ten, but another choice of orbitals often changes a share by 10 to 60% of itself, and typically moves a centre by 0.1 eV, or by 0.3 for an early metal's d and 0.7 for a metal's p."}, "notes": ["Our DFT code projects the states on free atoms' orbitals, made orthogonal by Löwdin's method, and our own script averages over energy, so counts and shares are approximate.", "A shell's centre is the mean energy of the middle 80% of its filled states, over all its element's atoms, and its marks are the means around their 10% and 90% points. Its count includes its share of the bonds, so a formally empty shell has one too.", "What a shell has below the lowest energy that is counted, as in the 2s bands of N, O and F, is left out, so its count can be short.", "Energies are from the valence-band top, and states are counted down to −12 eV. A shell may have gaps between its marks, so its centre is a mean and needn't be a level. Weight in a distant band can pull a mark far out, and the centre too.", "The shares of the highest filled and the lowest empty state are means over any states that are degenerate with them. Those within 0.3 eV can differ, since a flatter band nearby can outweigh that state.", "The rest of the states lies in shells that aren't named, such as most elements' outer s, or in no orbital, as between the atoms."], "caution": "The crystal's structure or ground state is in some doubt; see the notes after the results.", "values": {"filled_shells": {"C 2p": {"electrons_per_atom": 2.7, "centre_eV": -4.85, "lower_mark_eV": -9.5, "upper_mark_eV": -0.9}, "H 1s": {"electrons_per_atom": 0.7, "centre_eV": -5.63, "lower_mark_eV": -9.7, "upper_mark_eV": -2.9}, "O 2p": {"electrons_per_atom": 4.5, "centre_eV": -3.93, "lower_mark_eV": -7.1, "upper_mark_eV": -0.6}, "N 2p": {"electrons_per_atom": 3.5, "centre_eV": -3.7, "lower_mark_eV": -9.0, "upper_mark_eV": -0.5}}, "shares_within_0.3_eV_of_the_valence_band_top_percent": {"C 2p": 51, "O 2p": 32, "N 2p": 12, "the rest": 5}, "shares_within_0.3_eV_of_the_conduction_band_bottom_percent": {"C 2p": 55, "O 2p": 32, "N 2p": 10, "the rest": 2}, "shares_of_the_highest_filled_state_percent": {"C 2p": 70, "O 2p": 17, "N 2p": 9, "the rest": 3}, "shares_of_the_lowest_empty_state_percent": {"C 2p": 55, "O 2p": 31, "N 2p": 11, "the rest": 2}}, "structure": {"cell": {"a": 3.652, "b": 11.955, "c": 12.95, "alpha": 115.26, "beta": 92.2, "gamma": 94.83}, "sites": [["C", "2i", 0.0126, 0.4397, 0.1286], ["C", "2i", 0.0183, 0.3355, 0.2529], ["C", "2i", 0.0799, 0.3373, 0.1483], ["C", "2i", 0.1134, 0.563, 0.6613], ["C", "2i", 0.1214, 0.4573, 0.7861], ["C", "2i", 0.1804, 0.4596, 0.6796], ["C", "2i", 0.3147, 0.2607, 0.7383], ["C", "2i", 0.3243, 0.3536, 0.5904], ["C", "2i", 0.3272, 0.0343, 0.6812], ["C", "2i", 0.3785, 0.1571, 0.7662], ["C", "2i", 0.3913, 0.9369, 0.7083], ["C", "2i", 0.4336, 0.9164, 0.0953], ["C", "2i", 0.4413, 0.2552, 0.6276], ["C", "2i", 0.4873, 0.0383, 0.1802], ["C", "2i", 0.5027, 0.819, 0.1217], ["H", "2i", 0.0643, 0.4409, 0.0471], ["H", "2i", 0.0719, 0.2561, 0.2686], ["H", "2i", 0.1716, 0.564, 0.5804], ["H", "2i", 0.1829, 0.2586, 0.0807], ["H", "2i", 0.2324, 0.0147, 0.5944], ["H", "2i", 0.3319, 0.8979, 0.0091], ["H", "2i", 0.3537, 0.8424, 0.6414], ["H", "2i", 0.4553, 0.7233, 0.0577], ["H", "2i", 0.431, 0.1142, 0.1592], ["O", "2i", 0.3432, 0.8157, 0.4265], ["O", "2i", 0.3635, 0.3405, 0.4931], ["N", "2i", 0.1831, 0.3584, 0.8119]], "relaxed_in": "r²SCAN+rVV10", "starting_structure": "a measured one from the Crystallography Open Database"}, "ground_state": {"method": "r²SCAN+rVV10", "program": "our DFT code", "energy_above_hull_meV_per_atom": 269, "magnetic_order": "none"}, "notes_on_the_results": {"notes": ["The remaining notes are on the crystal's structure and ground state.", "Its volume ends 8% smaller than in the measured structure from which it began. The calculation leaves out thermal and zero-point expansion.", "In our tests on crystals of molecules, so narrow a gap in r²SCAN+rVV10 was typically 25 to 40% narrower than HSE06's, which may itself be too narrow."]}, "run_times": {"this_property": ["Our DFT code, r²SCAN+rVV10 single point with density of states (54 atoms, 72 k-points, 450-point k-mesh for the density of states): 2.2 min on 16 vCPUs (AMD EPYC)."]}}